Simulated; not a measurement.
{"what": "the As 3d and O 1s XPS lines at a defect", "defect": "a dangling bond on Si, backed by three O", "passivant": "As in place of the Si", "place": "4.6 Å into the amorphous SiO₂ from interface 1, the Si face, (0001), of 4H-SiC under SiO₂", "stack": "SiO₂ on the polar faces of 4H-SiC", "series": ["XPS lines: one dangling bond's passivants (at H189, a dangling bond on Si, backed by three O) in a stack of SiO₂ on the polar faces of 4H-SiC, by the passivant"], "model": "The clean cell has 282 atoms and is 11.1 × 11.1 Å in the plane. It repeats 15 Å of 4H-SiC and 11 Å of amorphous SiO₂, with no vacuum. In the plane the 4H-SiC has r²SCAN's lattice constant (a = 3.078 Å). The film is one small, fully bonded network of about 2.2 g/cm³, which stands in for the glass. Interface 1 has 11 Si–O bonds to the film, with one C adatom on three Si. Interface 2 has eight C–Si and three C–O bonds to the film. The cell is one of 48 networks that were annealed by switching bonds under a model of springs, with eight H atoms on chosen sorts of site. The learned potential PET-MAD relaxed the lowest, and r²SCAN chose among eight for a low energy, a clean gap, a small field in the channel and a usual density. The cell was aged until 47 anneals and pushes with PET-MAD proposed nothing that r²SCAN put 0.01 eV lower. r²SCAN then relaxed its atoms and its period. A real interface has many local structures, and this is only one.", "method": "XPS binding energies by ΔSCF in VASP 6.6.1, with plane waves to 420 eV and PAW potentials, in the screened hybrid HSE06, the meta-GGA r²SCAN and the GGA PBEsol, each self-consistent. A binding energy is the total energy with one core electron taken from one atom, less the ground state's, with the atoms held. The valence electrons relax about the hole. The hole is spherical and has no spin, and the other core electrons are frozen, so there are no multiplets, spin–orbit splittings, satellites or widths. The structures were relaxed beforehand in our DFT code's HSE06. The runs have the one k-point (¼, ¼, ¼). The electron leaves the cell, and the hole's periodic images are removed by this study's own solution of Komsa and Pasquarello's model, with the layers' calculated optical permittivities. That leaves a lone hole at its nearest interface, with the thick layer on each side going on for ever, and with any layer of under 8.5 Å between them as it is. No layer has free carriers. The defect has the lowest form that a search found near its site, from starts that were built by rule or proposed by learned potentials. It's named as it was built, and its bonds show what it became. Only a few of the added and near atoms have a hole. Most near ones were picked for a bond to an added atom or for the largest change of their potential in our DFT code, so they aren't typical. Each charge has the spin that a search for lower electronic states found in our DFT code, and keeps it with the hole. Of the charges that stayed at the defect, those given are up to three that HSE06 has lowest as the Fermi level crosses the gap of 4H-SiC, with the one at its top, and the neutral one of a bare O vacancy. None under −4 was tried, and those over +4 only for some impurities and added protons. The defect's own images are removed by that model too, with static permittivities, and its cell is lined up with the clean stack at the far atoms. The PAW files are As_GW, C, H, O and Si_GW. VASP's warning from BRMIX comes once, as a charged cell's run starts from neutral atoms' densities, and is harmless there. Where mixing didn't settle, a run went on by direct minimisation, and any error from FEXCP is that first try's.", "known_errors": "Against measurements, this study's HSE06 values (r²SCAN's at metals) were off on average by 0.32 eV (28.4%) in 55 shifts of atoms at interfaces or defects (with the right sign in 50 of the 51 of 0.3 eV or more), 0.33 eV (12.1%) in 16 shifts between layers (with the right sign in 16 of the 16 of 0.3 eV or more) and 0.42 eV (42% of a typical shift of 1 eV) in 38 lines counted from another element's or from a metal's Fermi level. Our marks are 25% with nine right signs in ten for each of the first two groups, and 0.5 eV for the third. By those, the first misses. Without GeO₂'s values, whose miss led us to change Ge's PAW file, the first group was 0.29 eV (26.6%) off, and the first misses. 49 more measured values have no calculated one. A measured peak's assignment to a bonding is itself often inferred, and some were measured on another shell, as Ga's and Ge's 3d. Of the shifts in the first two groups, As's 2 were 0.53 eV (54%) off; O's 12 were 0.50 eV (32.1%) off. As a test of the frozen core, HSE06's shifts between gas molecules were set against all-electron ΔSCF in PySCF: As 3d was, in one shift, 0.16 eV (4%) too large; O 1s was, on average over 15 shifts, 0.02 eV (1%) off. In r²SCAN, a cell of twice the area moved six shifts in three clean stacks by up to 0.04 eV (4% of a shift of 1 eV), and a 4 × 4 mesh of k-points by up to 0.01. A shift between two layers includes this model's interface dipole. Its error can only be judged from the band offsets, which have the functional's own error too. In our DFT code's HSE06 its barrier for holes from 4H-SiC into amorphous SiO₂, at its (0001) face, is 0.64 eV (23%) under the median of 4 laboratories' measurements, which span 1.1 eV. Over this study's defects the size checks average 0.02, 0.03 and 0.07 eV at charges 0, ±1 and ±2 (about 9, 3 and 6% of the initial-state changes), though far-reaching forms have none. At ±3 and ±4, where few have one, the correction for the defect's images averages 0.4 eV (25%). No higher charge has one, so those are the least sure. ", "conventions": "A shift is positive where the binding energy is higher, and counts from a layer's mean line in the clean stack: O 1s from that of the amorphous SiO₂. A mean line is that of the layer's regular inner atoms, with their mean initial state and the mean screening of up to three of them. A shift's initial-state part is that of the core's Kohn–Sham level in the ground state, and its final-state part is the rest, which comes from how the hole is screened. Each binding energy is calculated as a difference from the same line in a gas, and put on an absolute scale by the measured O 1s at 539.9 eV in H₂O (as given in Huang, J. Chem. Theory Comput., 20, 7990, 2024). A shift uses no measured value. The valence edge of 4H-SiC is its bulk's, at the layer's middle in the clean stack, in each functional's own bands, and a crystal's includes spin–orbit coupling. Its distance from this cell's last filled level is our DFT code's, with r²SCAN's for PBEsol. A measurement from the Fermi level is higher by that level's height over the edge. An IAO charge is an atom's charge in our DFT code's intrinsic atomic orbitals, in HSE06, without the hole. Atoms keep their numbers in the clean stack. A depth counts from the plane that divides two layers, which an interface's own atoms can lie on either side of. Interface 1 is the Si face, (0001), of 4H-SiC under SiO₂. Interface 2 is the C face, (000-1), of 4H-SiC under SiO₂. Added atoms follow the last. A change is an atom's binding energy with the defect, less its own in the clean stack. Places in Å count from the defect's centre, with z across the layers.", "mean_lines_of_the_clean_stack": [{"line": "O 1s", "layer": "amorphous SiO₂", "inner_atoms": 29, "of_which_a_hole_counts_in_the_mean": 3, "shift_eV": "the zero", "O 1s binding energy from the valence edge of 4H-SiC, eV": {"HSE06": 530.75, "r²SCAN": 531.24, "PBEsol": 531.48}, "standard_deviation_of_their_initial_state_shifts_in_PBEsol_eV": 0.14, "slope_of_the_layer's_initial_state_shifts_along_z_in_PBEsol_eV_per_nm": 0.25, "part of the line that is screening by the other layers, in the continuum model, eV": -0.17}], "the_same_atoms_in_the_clean_stack": [{"atom": "O224", "place": "3.0 Å into the amorphous SiO₂ from interface 1", "bonds_angstrom": {"Si205": 1.611, "Si188": 1.66}, "bond_angles_degrees": [119], "iao_charge": -0.92, "O 1s shift, eV": {"HSE06": -0.21, "r²SCAN": -0.2, "PBEsol": -0.24}, "parts_of_PBEsol's_shift_eV": {"initial_state": 0.01, "final_state": -0.25}}], "with_the_defect": [{"charge": "0", "net_spin_moment_mu_B": 0, "Fermi levels at which our DFT code's HSE06 has it lowest of the charges that stayed at the defect, in eV over the valence edge of 4H-SiC where that layer comes nearest, in a gap of 3.13 eV": [0.0, 3.13], "place": "4.7 Å into the amorphous SiO₂ from interface 1", "new_bonds_angstrom": {"O224–As283": 1.84, "O274–As283": 1.76, "O276–As283": 1.75}, "atoms_with_a_hole": [{"atom": "As283", "which": "added", "place": "4.7 Å into the amorphous SiO₂ from interface 1", "bonds_angstrom": {"O276": 1.754, "O274": 1.763, "O224": 1.835}, "bond_angles_degrees": [93, 94, 98], "iao_charge": 1.33, "As 3d binding energy from the valence edge of 4H-SiC, less that of gaseous AsH₃ from the vacuum, eV": {"HSE06": -5.88, "r²SCAN": -5.56, "PBEsol": -5.54}}, {"atom": "O224", "which": "bonded to the added As", "place": "3.0 Å into the amorphous SiO₂ from interface 1", "bonds_angstrom": {"Si205": 1.612, "As283": 1.835}, "bond_angles_degrees": [114], "iao_charge": -0.87, "O 1s shift, eV": {"HSE06": -0.78, "r²SCAN": -0.77, "PBEsol": -0.79}, "parts_of_PBEsol's_shift_eV": {"initial_state": -0.01, "final_state": -0.78}, "change_eV": {"HSE06": -0.57, "r²SCAN": -0.58, "PBEsol": -0.55}, "parts_of_PBEsol's_change_eV": {"initial_state": -0.02, "final_state": -0.53}}], "near_atoms_angstrom": {"As283": [0.0, 0.0, 0.0], "O276": [1.54, 0.01, 0.83], "O274": [-0.09, -1.76, 0.02], "O224": [0.64, 0.09, -1.72], "O248": [-1.76, -0.62, -1.94], "Si205": [-0.45, -0.29, -2.84], "Si203": [2.99, -0.16, 0.11], "O245": [1.1, 2.85, -0.3], "Si199": [-1.08, -2.99, -0.23], "O244": [3.01, -1.45, -0.86], "O235": [-1.14, 2.96, -1.56], "O247": [3.24, 1.25, -0.66], "O259": [-3.22, -0.55, 1.51], "O280": [-2.64, -2.58, -0.08], "Si207": [2.71, 2.76, -0.43], "Si218": [-0.1, 3.85, -0.72], "Si211": [-3.25, -0.08, -2.27]}, "PBEsol's initial-state changes of the near atoms' lines, with no hole, eV": {"O276 1s": 0.18, "O274 1s": 0.1, "O224 1s": -0.02, "O248 1s": 0.09, "Si205 2p": -0.05, "Si203 2p": -0.04, "O245 1s": 0.08, "Si199 2p": -0.03, "O244 1s": -0.08, "O235 1s": 0.05, "O247 1s": -0.03, "O259 1s": 0.05, "O280 1s": 0.02, "Si207 2p": 0.01, "Si218 2p": 0.03, "Si211 2p": 0.03}}], "median minutes for one hole on 32 CPUs, with each functional starting from the last one's orbitals": {"PBEsol": 2.9, "r²SCAN": 3.7, "HSE06": 18.3}, "run_times": ["single points of the ground state in VASP, in PBEsol, then r²SCAN, then HSE06, 2 runs (281 to 282 atoms): 1,246 to 1,851 s each on 32 vCPUs (Intel Xeon).", "single points with a core hole in VASP, in PBEsol, then r²SCAN, then HSE06, 6 runs (281 to 282 atoms): 676 to 1,849 s each on 32 vCPUs (AMD EPYC, Intel Xeon)."]}